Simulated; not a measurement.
{"formula": "Cu5Si", "space_group": "Amm2", "property": "orbital make-up of the electronic states", "method": {"name": "r²SCAN, with Löwdin's projections of the states", "program": "our DFT code", "known_error": "In our tests on 61 crystals, our DFT code and VASP agreed within 0.05 eV on a centre and 1 point on a share nine times in ten, but another choice of orbitals often changes a share by 10 to 60% of itself, and typically moves a centre by 0.1 eV, or by 0.3 for an early metal's d and 0.7 for a metal's p."}, "notes": ["Our DFT code projects the states on free atoms' orbitals, made orthogonal by Löwdin's method, and our own script averages over energy, so counts and shares are approximate.", "A shell's centre is the mean energy of the middle 80% of its filled states, over all its element's atoms, and its marks are the means around their 10% and 90% points. Its count includes its share of the bonds, so a formally empty shell has one too.", "Energies are from the Fermi level, and states are counted down to −12 eV, or −17 for Si 3p. A shell may have gaps between its marks, so its centre is a mean and needn't be a level. Weight in a distant band can pull a mark far out, and the centre too.", "Densities of states are of both spins, and are converged to about 5%, except beside narrow peaks and in dips. Those at the Fermi level are averaged over about 0.1 eV, so beside a steep edge they take in its tail."], "caution": "Some of these results are doubtful; see the notes after them.", "structure": {"cell": {"a": 4.103, "b": 2.64, "c": 12.855}, "sites": [["Cu", "2a", 0, 0, 0], ["Cu", "2a", 0, 0, 0.3303], ["Cu", "2a", 0, 0, 0.6649], ["Cu", "2b", 0.5, 0, 0.1188], ["Cu", "2b", 0.5, 0, 0.448], ["Si", "2b", 0.5, 0, 0.7841]], "relaxed_in": "r²SCAN", "starting_structure": "a calculated one from the Alexandria database"}, "values": {"filled_shells": {"Cu 3d": {"electrons_per_atom": 9.8, "centre_eV": -3.44, "lower_mark_eV": -5.0, "upper_mark_eV": -2.1}, "Si 3p": {"electrons_per_atom": 3.3, "centre_eV": -5.03, "lower_mark_eV": -8.9, "upper_mark_eV": -1.0}}, "states_at_the_fermi_level_per_eV_per_atom": 0.26, "mean_states_per_eV_per_atom_in_ranges_from_the_fermi_level": {"−1.5 to 0 eV": 0.34, "−0.3 to 0 eV": 0.26, "0 to 0.3 eV": 0.26, "0 to 1.5 eV": 0.26}, "shares_at_the_fermi_level_percent": {"Cu 3d": 28, "Si 3p": 19, "the rest": 53}, "states_at_the_fermi_level_per_eV_per_atom_of_its_element": {"Cu 3d": 0.086, "Si 3p": 0.29}}, "ground_state": {"method": "r²SCAN", "program": "our DFT code", "energy_above_hull_meV_per_atom": 66, "magnetic_order": "none"}, "notes_on_the_results": {"notes": ["Within 1.5 eV of the Fermi level the density of states, per eV and atom and averaged over about 0.1 eV, is highest (0.51) at −1.40 eV. Within 1.5 eV of the Fermi level it is lowest (0.22) at the upper end of that range.", "The rest of the states lies in shells that aren't named, such as most elements' outer s, or in no orbital, as between the atoms. At the Fermi level it is so large that the named shells are a poor description. Most metals' empty p shells aren't projected on, so their neighbours' counts and shares take in part of that weight.", "The remaining notes are on the crystal's structure and ground state.", "Another structure of this formula, one from Alexandria in space group P-62m, lies 51 meV per atom below the crystal."]}, "run_times": {"this_property": ["Our DFT code, r²SCAN single point with density of states (6 atoms, 1,764 k-points, 10,000-point k-mesh for the density of states): 45 s on 16 vCPUs (AMD EPYC)."]}}